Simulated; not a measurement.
{"formula": "MgHg2CdS4", "space_group": "I-42m", "property": "Seebeck coefficient against doping and temperature", "of": {"carriers": "holes"}, "method": {"name": "Boltzmann equation at a constant relaxation time, on HSE06's bands with spin–orbit coupling, as our own script fitted them to its levels and r²SCAN's", "program": "The DFT code and BoltzTraP2 26.3.1"}, "notes": ["BoltzTraP2 interpolated the bands from 169 k-points that symmetry leaves distinct, and misses further points near the edges by about 2 meV.", "Each mass is that of one parabolic band with as many holes and the same conductivity or Seebeck coefficient.", "The values without an axis are for grains of all orientations side by side.", "While one sign of carrier conducts, the coefficient depends on how the relaxation time changes with energy, and not on its length. The second set of values has scattering in proportion to the density of states, which in doped crystals missed measurements by more, nearly always falling short, and sometimes had the wrong sign.", "Doping only moves the Fermi level in the static crystal's bands, which is crude at 10²¹ per cm³. Phonon drag and polarons are left out, and whether the crystal can be so doped or so heated isn't calculated.", "The remaining notes are on the crystal's structure and ground state.", "Without spin–orbit coupling, a narrow gap in r²SCAN+rVV10 of a compound of Sb, Te, Hg or Tl can be too wide as well as too narrow."], "caution": "Some of these results are doubtful; see the notes after them.", "values": {"net_doping_per_cm3": [1e+18, 1e+19, 1e+20, 1e+21], "seebeck_coefficient_microvolt_per_K": {"300 K": [576, 380, 197, 73], "600 K": [687, 489, 296, 129], "900 K": [746, 547, 351, 168]}, "seebeck_coefficient_with_scattering_by_density_of_states_microvolt_per_K": {"300 K": [505, 309, 133, 45], "600 K": [613, 416, 226, 82], "900 K": [675, 478, 283, 113]}, "seebeck_coefficient_by_axis_microvolt_per_K": {"a": {"300 K": [575, 378, 194, 74], "600 K": [686, 488, 295, 131], "900 K": [746, 548, 352, 170]}, "c": {"300 K": [581, 384, 205, 72], "600 K": [691, 493, 299, 126], "900 K": [744, 546, 349, 162]}}, "conductivity_over_relaxation_time_1e18_per_ohm_m_s": {"300 K": [0.03, 0.3, 2.9, 28], "600 K": [0.029, 0.29, 2.8, 28], "900 K": [0.027, 0.27, 2.7, 26]}, "conductivity_over_relaxation_time_by_axis_1e18_per_ohm_m_s": {"a": {"300 K": [0.032, 0.32, 3.1, 29], "600 K": [0.03, 0.3, 2.9, 28], "900 K": [0.028, 0.28, 2.8, 27]}, "c": {"300 K": [0.026, 0.26, 2.6, 27], "600 K": [0.026, 0.27, 2.7, 26], "900 K": [0.026, 0.26, 2.5, 24]}}, "fermi_level_below_the_valence_band_top_eV": {"300 K": [-0.1, -0.04, 0.03, 0.17], "600 K": [-0.27, -0.15, -0.03, 0.15], "900 K": [-0.46, -0.29, -0.1, 0.12]}, "conductivity_mass_in_electron_masses": {"300 K": [0.94, 0.94, 0.96, 1.0], "600 K": [0.98, 0.98, 0.99, 1.0], "900 K": [1.0, 1.0, 1.0, 1.1]}, "seebeck_mass_in_electron_masses": {"300 K": [1.9, 1.9, 2.0, 2.5], "600 K": [2.2, 2.2, 2.3, 2.5], "900 K": [2.3, 2.4, 2.4, 2.4]}, "highest_power_factor_over_relaxation_time_1e10_W_per_m_K2_s": {"300 K": 15, "600 K": 46, "900 K": 74}, "doping_at_that_power_factor_per_cm3": {"300 K": 7e+20, "600 K": 1e+21, "900 K": 1e+21}, "seebeck_coefficient_at_that_power_factor_microvolt_per_K": {"300 K": 88, "600 K": 129, "900 K": 168}, "with_a_coefficient_of_at_least_100_microvolt_per_K": {"highest_power_factor_over_relaxation_time_1e10_W_per_m_K2_s": {"300 K": 15}, "doping_at_that_power_factor_per_cm3": {"300 K": 5e+20}, "seebeck_coefficient_at_that_power_factor_microvolt_per_K": {"300 K": 102}}, "gap_of_these_bands_eV": 1.74}, "structure": {"cell": {"a": 5.839, "c": 11.551}, "sites": [["Mg", "2a", 0, 0, 0], ["Hg", "4d", 0, 0.5, 0.25], ["Cd", "2b", 0, 0, 0.5], ["S", "8i", 0.2431, 0.2431, 0.12]], "relaxed_in": "r²SCAN+rVV10", "starting_structure": "a calculated one from the Alexandria database"}, "ground_state": {"method": "r²SCAN+rVV10", "program": "dft", "energy_above_hull_meV_per_atom": 42, "magnetic_order": "none"}, "notes_on_the_results": {"notes": ["The bands are r²SCAN's, corrected by a fit to HSE06's own levels at 53 k-points. Near the edges the fit misses a point that is left out of it by about 4 meV, on average.", "The bands have a gap of 1.74 eV, against a gap of 1.15 eV in r²SCAN with spin–orbit coupling.", "Within 0.3 eV of their top, the valence bands have maxima at Γ (one valley, shared by 2 bands) and at Γ (one valley, 0.11 eV lower).", "The highest power factor is sought among the dopings of 10¹⁷ to 10²¹ per cm³ that give the coefficient the carriers' own sign, and leave the Fermi level within 0.5 eV of the gap. At 600 and 900 K it is still rising at one of those limits. At 300 K its coefficient is under 100 μV/K in size, so the carriers' own conduction of heat would leave a poor thermoelectric."], "on_the_method": {"known_error": "In our only tests with gaps over 1 eV in r²SCAN, on three oxides and TiCoSb, whose gaps reach 2.2 eV, it fell short of all 14 measured coefficients, typically by a third."}}, "run_times": {"this_property": ["r²SCAN single point, 2 runs (8 atoms): 8 s (75 k-points) and 10 s (200 k-points) on 4 vCPUs (AMD EPYC).", "r²SCAN single point with band energies, 2 runs (8 atoms, 75 k-points): 8 s (bands at 3 k-points) and 15 s (bands at 49 k-points) on 4 vCPUs (AMD EPYC).", "r²SCAN+SOC single point with band energies, 3 runs (8 atoms, 75 k-points): from 15 s (bands at 27 k-points) to 23 s (bands at 66 k-points) on 16 vCPUs (AMD EPYC), summing to 59 s.", "r²SCAN+SOC single point with band energies, 3 runs (8 atoms, 75 k-points): from 19 s (bands at 5 k-points) to 23 s (bands at 12 k-points) on 4 vCPUs (AMD EPYC), summing to 64 s.", "Gaussian-process model of a hybrid's correction to the bands, 3 runs: 1 s each on 4 vCPUs (AMD EPYC), summing to 3 s.", "HSE06+SOC single point with band energies, 2 runs (8 atoms, 16 k-points, light settings): 3.1 min (bands at 20 k-points) and 3.6 min (bands at 28 k-points) on 16 vCPUs (AMD EPYC).", "BoltzTraP2, band interpolation and Boltzmann transport (8 atoms, 12 bands, 169 irreducible k-points): 10 s on 4 vCPUs (AMD EPYC).", "BoltzTraP2, band interpolation and search for valleys (8 atoms, 12 bands, 169 irreducible k-points): 8 s on 4 vCPUs (AMD EPYC).", "Together these used 2.2 vCPU-hours."]}}